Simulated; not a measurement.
{"formula": "RbK3Cu2As2", "space_group": "Pm", "property": "electric field gradients and quadrupole couplings", "method": {"name": "r²SCAN+rVV10", "program": "dft", "known_error": "In our tests on 74 crystals, 83 quadrupole couplings of various elements lay typically 10% from the measured ones, and within 25% four times in five, though small ones can be far off."}, "notes": ["The gradients are for atoms at rest. Vzz is the tensor's principal value of largest size. A coupling is the size of eQVzz/h, for the isotope's tabulated quadrupole moment Q (Stone, IAEA, INDC(NDS)-0833, 2021). A site's number counts its element's sites in the structure's order.", "The remaining notes are on the crystal's structure and ground state.", "The gap in r²SCAN+rVV10 is typically 20 to 30% too narrow, by our tests."], "caution": "Some of these results are doubtful; see the notes after them.", "structure": {"cell": {"a": 6.127, "b": 5.839, "c": 6.495, "beta": 106.39}, "sites": [["Rb", "1a", 0, 0, 0], ["K", "1a", 0.3465, 0, 0.6721], ["K", "1b", 0.0732, 0.5, 0.3583], ["K", "1b", 0.731, 0.5, 0.6881], ["Cu", "2c", 0.5415, 0.2514, 0.1822], ["As", "1a", 0.7665, 0, 0.4297], ["As", "1b", 0.3123, 0.5, 0.9354]], "relaxed_in": "r²SCAN+rVV10", "starting_structure": "a calculated one from the Open Quantum Materials Database"}, "values": {"sites": {"Rb": {"Vzz_1e21_V_per_m2": -3.8, "asymmetry": 0.2, "isotope": "87Rb", "quadrupole_coupling_size_MHz": 12.3, "highest_NQR_line_MHz": 6.18}, "K1": {"Vzz_1e21_V_per_m2": -0.81, "asymmetry": 0.32, "isotope": "39K", "quadrupole_coupling_size_MHz": 1.19, "highest_NQR_line_MHz": 0.603}, "K2": {"Vzz_1e21_V_per_m2": -1.47, "asymmetry": 0.15, "isotope": "39K", "quadrupole_coupling_size_MHz": 2.15, "highest_NQR_line_MHz": 1.08}, "K3": {"Vzz_1e21_V_per_m2": -0.81, "asymmetry": 0.24, "isotope": "39K", "quadrupole_coupling_size_MHz": 1.18, "highest_NQR_line_MHz": 0.597}, "Cu": {"Vzz_1e21_V_per_m2": -8.95, "asymmetry": 0.02, "Vzz_axis": "towards a neighbouring As", "isotope": "63Cu", "quadrupole_coupling_size_MHz": 47.6, "highest_NQR_line_MHz": 23.8}, "As1": {"Vzz_1e21_V_per_m2": -2.5, "asymmetry": 0.28, "isotope": "75As", "quadrupole_coupling_size_MHz": 18.8, "highest_NQR_line_MHz": 9.51}, "As2": {"Vzz_1e21_V_per_m2": 1.5, "asymmetry": 0.98, "isotope": "75As", "quadrupole_coupling_size_MHz": 11.3, "highest_NQR_line_MHz": 6.47}}}, "ground_state": {"method": "r²SCAN+rVV10", "program": "dft", "energy_above_hull_meV_per_atom": 4, "magnetic_order": "none"}, "notes_on_the_results": {"notes": ["Among the atoms of Cu, Vzz lies along 2 different directions.", "By Löwdin's projections, Cu's d orbitals hold 9.81 electrons, and dxy + dx²−y² − (dxz + dyz)/2 − dz² is +0.13, with z along the axis of Vzz. These counts move charge from anions to cations, so they compare only between sites with like neighbours, and to about 0.03 electron. A positive imbalance makes Vzz more positive, but uneven p orbitals, which aren't counted, often outweigh it.", "Where the asymmetry is near 1, Vzz's sign and axis say little."]}, "run_times": {"this_property": ["r²SCAN+rVV10 single point with electric field gradients (8 atoms, 180 k-points): 48 s on 4 vCPUs (Intel Xeon).", "r²SCAN+rVV10 single point (8 atoms, 180 k-points): 92 s on 4 vCPUs (Intel Xeon).", "Together these used 9.3 vCPU-minutes."]}}